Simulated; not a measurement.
{"formula": "InAl3As4", "space_group": "P-43m", "property": "point defect", "of": {"defect": "In on Al's site"}, "method": {"name": "r²SCAN supercell at one k-point, searched from several starting structures in PBEsol, corrected for its size, and set against HSE06's band edges, with the energies of the states that are stable or nearly so from a larger supercell of 96 atoms", "program": "VASP 6.6.1, with our DFT code for the band edges and the permittivity, and pydefect 0.10.1 for the correction", "known_error": "This sort of defect wasn't checked systematically, but donors' levels deeper than 0.1 eV were 0.4 eV from measured ones on average, and anion vacancies' 0.6 eV; formation energies were 0.5 eV off for Schottky and Frenkel pairs, nearly all in halides, and a like calculation of neutral oxygen vacancies was 0.8 eV off; those tests had no larger supercell."}, "notes": ["An electron that might trap itself beside it wasn't sought. Only the nearest neighbours are listed, so longer bonds may be left out.", "The remaining notes are on the crystal's structure and ground state.", "The gap in r²SCAN is typically 20 to 30% too narrow, by our tests."], "structure": {"cell": {"a": 5.78}, "sites": [["In", "1a", 0, 0, 0], ["Al", "3c", 0, 0.5, 0.5], ["As", "4e", 0.2606, 0.2606, 0.2606]], "relaxed_in": "r²SCAN", "starting_structure": "an ordered model of a disordered alloy, made by putting other elements into a structure from the Materials Project or the Crystallography Open Database and relaxing it with the learned potential PET-OMat"}, "values": {"host_band_gap_eV": 2.18, "stable_charges": [0], "transition_levels": [], "formation_energy_with_fermi_level_at_valence_band_top_eV": {"0": 0.03}, "formation_energy_with_fermi_level_in_mid_gap_eV": 0.03, "growth_for_these_energies": {"favours_the_defect": "most", "chemical_potentials_from_elements_at_0_K_eV": {"In": 0.0, "Al": -0.47}, "in_equilibrium_with": ["the phases into which the crystal would decompose, in its place", "solid InAs from the Materials Project"]}}, "ground_state": {"method": "r²SCAN", "program": "our DFT code", "energy_above_hull_meV_per_atom": 11, "magnetic_order": "none"}, "notes_on_the_results": {"notes": ["Charges from +2 to −2 were calculated, in a supercell of 48 atoms whose images lie 10.0 Å apart. There, at one mean-value k-point, away from Γ, VASP relaxed 13 defect structures with PBEsol, and then, with r²SCAN, the best at each charge that the defect held. A relaxation stops, often at its first step in the second functional, once it is predicted to gain under 4 meV more in the first or 8 meV in the second, and that gain is counted. One that runs out of steps may have up to 50 meV left. The size correction (after Kumagai and Oba) uses a static permittivity of 11.2.", "Aligned by the mean electrostatic potential, HSE06's valence-band top lies 0.21 eV below r²SCAN's, and its conduction-band bottom 0.08 eV above r²SCAN's, whose gap is 1.88 eV with the supercell's settings. Unless it is said below, a deep level stays put while those edges move, so its depth changes by that edge's shift.", "With r²SCAN, VASP also relaxed the states that are stable or nearly so in a larger supercell, of 96 atoms whose images lie 14.2 Å apart, and corrected them likewise. That changed their energies by +0.01 eV at 0. The results include those changes, while the structures and any other state's energy are the first cell's. Counting from the valence-band top, the first cell alone gave no level in the gap.", "The defect is neutral at every Fermi level, with no level in the gap.", "At a charge of 0, it has 4 As at 2.62 Å, where Al had 4 As at 2.47 Å.", "These energies put the crystal 11 meV per atom above its competing phases of other formulas, which is within the functional's error, so it is taken as level with them, which narrows the chemical potentials' range or fixes them."]}, "run_times": {"this_property": ["Our DFT code, r²SCAN single point (8 atoms, 54 k-points): 5 s on 4 vCPUs (AMD EPYC).", "Our DFT code, HSE06 single point (8 atoms, 54 k-points): 14 s on 16 vCPUs (AMD EPYC).", "Our DFT code, r²SCAN single point with band energies (8 atoms, 5×5×5 k-mesh, bands at 4 k-points): 5 s on 4 vCPUs (AMD EPYC).", "Our DFT code, r²SCAN DFPT Γ-point phonons, permittivity and Born charges with their ground state (8 atoms, 5×5×5 k-mesh, further k-points of its own for the field's response): 29 s on 16 vCPUs (AMD EPYC).", "pydefect, finite-size charge corrections, 12 runs: 2 to 3 s each on 4 vCPUs (AMD EPYC), summing to 29 s.", "Its runs, timed or not, include those on the perfect crystal, and any on an element, but not those behind its hull of competing phases."]}}